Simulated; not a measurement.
{"formula": "BaRu(AsO4)2", "space_group": "P-3", "property": "relaxed structure and formation energy", "method": {"name": "r²SCAN", "program": "dft", "known_error": "On oxides and halides in our tests, it missed measured formation enthalpies by 0.07 eV per atom and volumes by 1% on average. Its competing phases and elements may have used any of our builds. Put on one zero, their energies agreed within 0.13 meV per atom in nine of ten, but about one magnetic run in fifty ended in another state."}, "notes": ["A learned potential took the relaxation's first steps, and DFT finished it. No distortion of lower symmetry was looked for, except any that an order of spins or orbitals brings, so the crystal may be unstable against one.", "The hull is built from a list of measured and predicted phases of these elements, in the same method. Most of those were relaxed by a learned potential and then loosely by DFT, which in a few left the potential's cell as it was.", "In our tests the cohesive energies of 22 transition metals missed by 0.4 eV per atom on average, and a compound carries its elements' errors in proportion.", "A label such as O1 counts that element's sites, in the structure's order.", "The formation energy is relative to bcc Ba, hcp Ru, black As (not its usual form) and O₂ molecules.", "Our list of phases has no other structure of this formula, so none was compared.", "The calculation leaves out spin–orbit coupling, which is strong on Ru, and can change or remove the moments, and with them the order and any gap.", "r²SCAN can choose the wrong magnetic order, or give one to a crystal that really has none."], "caution": "Some of these results are doubtful; see the notes after them.", "values": {"formation_energy_eV_per_atom": -1.677, "energy_above_hull_meV_per_atom": 58, "cohesive_energy_eV_per_atom": 4.74, "band_gap_eV": 0.41, "gap_is_direct": false, "least_direct_gap_eV": 0.43, "density_g_per_cm3": 5.06, "volume_Å3_per_atom": 14.13, "magnetic_order": "ferromagnetic", "kind_of_order_is_decided_in_this_method": false, "net_moment_μB_per_formula_unit": 2.0, "dimensions_of_bonding": 3, "is_polar": false, "nearest_neighbours_Å": {"As–O": 1.66, "Ru–O": 1.98, "Ba–O": 2.94}, "neighbours": {"Ba": "12 O (6 at 2.94 and 6 at 3.13 Å)", "Ru": "6 O at 1.98 Å [RuO₆ octahedron, angles 86 to 94°]", "As": "4 O (1 at 1.66 and 3 at 1.71 Å) [AsO₄ tetrahedron]", "O1": "1 As at 1.66 Å and 3 Ba at 2.94 Å", "O2": "1 As at 1.71 Å, 1 Ru at 1.98 Å (As–O–Ru 130°) and 1 Ba at 3.13 Å"}, "shortest_distances_of_other_pairs_Å": {"Ba–Ru": 3.93}, "lowest_mixture_of_other_formulas": [{"formula": "BaAs2O6", "space_group": "P6_3/mcm", "share_of_atoms": 0.75, "formation_energy_eV_per_atom": -1.915, "structure_is_by_analogy": true}, {"formula": "RuO2", "space_group": "P4_2/mnm", "share_of_atoms": 0.25, "formation_energy_eV_per_atom": -1.193, "structure_is_from": "the Materials Project"}], "energy_above_that_mixture_meV_per_atom": 58}, "structure": {"cell": {"a": 4.989, "c": 7.867}, "sites": [["Ba", "1a", 0, 0, 0], ["Ru", "1b", 0, 0, 0.5], ["As", "2d", "1/3", "2/3", 0.2837], ["O", "2d", "1/3", "2/3", 0.0723], ["O", "6g", 0.0235, 0.3233, 0.3455]], "relaxed_in": "r²SCAN", "before_relaxation": {"source": "a calculated one from the Alexandria database", "space_group": "P-3", "cell": {"a": 5.093, "c": 7.973}, "sites": [["Ba", "1a", 0, 0, 0], ["Ru", "1b", 0, 0, 0.5], ["As", "2d", "1/3", "2/3", 0.2865], ["O", "2d", "1/3", "2/3", 0.0737], ["O", "6g", 0.0226, 0.3204, 0.3466]]}}, "notes_on_the_results": {"notes": ["Another state ties with parallel spins, which are shown by convention.", "Through its 12 O, Ba shares faces with 2 Ru, and edges with 6 Ba and 6 As. Through its 6 O, Ru shares faces with 2 Ba, and corners with 6 As. Through its 4 O, As shares edges with 3 Ba, and corners with 3 Ru.", "The magnetic order is undecided, since the lowest states are too close to rank with confidence.", "A distortion to a lower symmetry strains the crystal by up to 0.2% and shifts atoms by up to 0.06 Å, which is averaged out in the structure that is given.", "The band gap is indirect, from a point near k = (0, 0.27, 0.34) to M. Both edges of the gap belong to the minority spin. The least direct gap within one spin lies at a point near k = (0.33, 0.12, 0.06). Here k is in the reciprocal axes of the conventional cell.", "Without a U, the gap in r²SCAN of a compound with moments on an open d shell can be several times too narrow."]}, "run_times": {"relaxation_and_ground_state": ["The learned potential PET-MAD, first guess at the structure, which DFT may not use (12 atoms): 10 s on 4 vCPUs (AMD EPYC).", "r²SCAN single point, 5 runs (12 atoms): from 9 s (150 k-points, light settings) to 18 s (75 k-points, spin-polarised, light settings) on 4 vCPUs (AMD EPYC), summing to 72 s.", "r²SCAN single point, 17 runs (spin-polarised): from 9 s (24 atoms, 75 k-points, light settings) to 48 s (24 atoms, 128 k-points) on 16 vCPUs (AMD EPYC), summing to 5.6 min.", "r²SCAN relaxation, 4 runs (spin-polarised): from 13 s (12 atoms, 288 k-points, 5 steps) to 38 s (24 atoms, 60 k-points, 8 steps) on 16 vCPUs (AMD EPYC), summing to 2.0 min.", "r²SCAN single point (12 atoms, 81 k-points, spin-polarised, light settings): 14 s on 4 vCPUs (AMD EPYC).", "r²SCAN single point with band energies, 2 runs (12 atoms, 256 k-points, spin-polarised): 29 s (bands at 45 k-points) and 35 s (bands at 414 k-points) on 16 vCPUs (AMD EPYC).", "Together these used 2.4 vCPU-hours."]}}